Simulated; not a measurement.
{"formula": "Tl5USe5", "space_group": "C2/m", "property": "refractive index and optical absorption", "method": {"name": "r²SCAN+rVV10 by independent particles, moved to HSE06's gap, without excitons, local fields, phonons or spin–orbit coupling", "program": "dft", "known_error": "We have no test on magnets, and in our tests on 54 other crystals with direct gaps over 1.2 eV, it missed the refractive index measured below the gap by 3% on average."}, "notes": ["In a magnet one shift for all transitions is crude, and those within an ion's own shell, which colour many such crystals, are missing. With Tl and uranium, spin–orbit coupling could lower the edge by anything from almost nothing to about 1.2 eV, and no value from this spectrum is corrected for that. If p, d or f levels of Tl and uranium form a band edge, spin–orbit coupling mixes them, which can brighten a weak or forbidden transition, though not one that parity forbids. r²SCAN+rVV10 misplaces the f levels of uranium, so the transitions from or to them are unreliable.", "Spin–orbit coupling, which is left out, splits a partly filled f shell, and may change the gap and this spectrum markedly.", "The onsets share the error of HSE06's gap. We have no test on such magnets, and in our tests on four magnetic dioxides of actinides HSE06 missed the measured gap by 0.3 eV on average.", "The remaining notes are on the crystal's structure and ground state.", "A partly filled 5f shell has several states in r²SCAN, and a calculation can end in one that is up to 0.1 eV per atom above the lowest, with another gap and another ranking of the magnetic orders.", "The ground state's moments on uranium are the spins alone, without the orbital moments that spin–orbit coupling brings. The real moments on uranium, and their order, may be quite different, or they may vanish.", "r²SCAN puts the filled 5f levels of uranium too high and the empty ones too low, so the real gap may be much wider than r²SCAN's.", "r²SCAN+rVV10 can choose the wrong magnetic order, or give one to a crystal that really has none."], "caution": "The crystal's structure or ground state is in some doubt; see the notes after the results.", "structure": {"cell": {"a": 14.004, "b": 5.972, "c": 9.088, "beta": 113.91}, "sites": [["Tl", "2a", 0, 0, 0], ["Tl", "4i", 0.2958, 0, 0.1931], ["Tl", "4i", 0.3575, 0, 0.712], ["U", "2c", 0, 0, 0.5], ["Se", "2d", 0, 0.5, 0.5], ["Se", "4i", 0.1416, 0, 0.8067], ["Se", "4i", 0.159, 0, 0.3995]], "relaxed_in": "r²SCAN+rVV10", "starting_structure": "a calculated one from the Alexandria database"}, "values": {"refractive_index_at_long_wavelengths": 3.08, "electronic_permittivity": 9.49, "refractive_index_at_589_nm": 3.55, "refractive_index_at_589_nm_by_polarisation": {"at 17° from a": 3.35, "nearly perpendicular to the ac plane": 3.41, "at 41° from c": 3.88}, "birefringence_at_long_wavelengths": 0.197, "birefringence_at_589_nm": 0.533, "abbe_number": null, "onset_of_direct_absorption_at_1_per_μm_eV": 1.63, "onset_above_band_gap_eV": 0.09, "onset_of_direct_absorption_at_10_per_μm_eV": 1.82, "direct_absorption_at_589_nm_per_μm": 15, "efficiency_of_an_ideal_solar_cell_0.5_μm_thick_by_direct_absorption_percent": 28.2}, "ground_state": {"method": "r²SCAN+rVV10", "program": "dft", "energy_above_hull_meV_per_atom": 69, "magnetic_order": "antiferromagnetic"}, "notes_on_the_results": {"notes": ["Every transition is moved up by 0.56 eV, which makes the least direct gap 1.57 eV, as in HSE06. The band gap in HSE06 is 1.54 eV, and without phonons nothing is absorbed between the two.", "The transition across r²SCAN+rVV10's least direct gap is forbidden or nearly so: its Kane energy 2|p|²/m is under 0.01 eV. The first transition at that point whose mean Kane energy is 1 eV or more lies 1.39 eV higher.", "The polarisations' onsets lie close together: their spread, from where one reaches 1 per μm to where all do, is 0.05 eV.", "Up to 9 eV, the mean ε₂, smoothed by 0.1 eV, has a peak of 13 at 4.5 eV.", "Light of 589 nm lies above the direct gap, so the index there is the real part of a complex one, which we haven't tested and which can change fast with the wavelength. The mean index doesn't rise from 656 nm to 486, where it is 3.66 and 3.64, so it has no Abbe number.", "Sunlight (AM1.5G) offers 27.7 mA/cm² above the band gap of 1.54 eV, of which a film 500 nm thick on a mirror, with no reflection at its front, absorbs 24.8. With only the radiative loss of a perfect absorber with that gap, a film's efficiency would be 28.2%.", "The remaining notes are on the crystal's structure and ground state.", "The ground state's band edges weren't searched for again with spin–orbit coupling, so its gap with that may be too wide."]}, "run_times": {"this_property": ["HSE06 single point with band energies, 2 runs (22 atoms, 12 k-points, bands at 9 k-points, spin-polarised): 23 to 28 min each on 32 vCPUs (Intel Xeon).", "PBEsol+U single point, 2 runs (22 atoms, 8 k-points, spin-polarised): 28 s to 3.0 min each on 4 vCPUs (Intel Xeon).", "PBEsol+U search for the lowest filling of the orbitals (22 atoms, 8 k-points, spin-polarised, light settings): 2.5 min on 16 vCPUs (Intel Xeon).", "r²SCAN+rVV10 single point with independent-particle optics, 2 runs (22 atoms, 72 k-points, spin-polarised): 4.4 min (1 k-point for the optics, 60 empty bands) and 79 min (145 empty bands, k·p interpolation between the k-points) on 16 vCPUs (Intel Xeon).", "Together these used 51 vCPU-hours."]}}